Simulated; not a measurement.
{"formula": "LaTe", "space_group": "Fm-3m", "property": "the thermal expansion, the Grüneisen parameter, and the volume and bulk modulus when warm", "method": {"name": "quasi-harmonic phonons, starting from the crystal as relaxed in r²SCAN+rVV10", "program": "The DFT code; the learned potential PET-MAD; the learned potential PET-OMat", "settings": {"functional": "PBEsol", "axes": false}, "run_in": "PBEsol", "by_quantity": ["bulk modulus: PBEsol, Reuss's bound at 300 K, on the crystal relaxed again in that", "Grüneisen parameter, linear thermal expansion: PBEsol, quasi-harmonic to first order, at 300 K, on the crystal relaxed again in that", "heat capacity: PBEsol, quasi-harmonic to first order, at constant pressure, with the electrons' part, if any, at 300 K, on the crystal relaxed again in that", "mean linear thermal expansion: PBEsol, quasi-harmonic to first order, on the crystal relaxed again in that"], "in_general": "Phonons at a few wavevectors are calculated with the crystal pulled and pushed, after relaxing it in the chosen functional. Grüneisen's relation gives the expansion, at the volume of 0 K. Further anharmonicity and magnetic disorder are left out. For 50 simple crystals at 300 K, PBEsol and r²SCAN were typically 5–10% off measurement, and one time in ten a quarter off (Adachi, 2009; Corruccini and Gniewek, 1961; others). The DFT code gives the forces and stresses. Our own scripts take the compliance and the phonons by finite differences, and sum over the modes. Learned potentials, on structures that they relaxed, usually guide the choice of wavevectors and swelling.", "caveats": ["Learned potentials only chose its wavevectors and screened its stability.", "Here the full approximation takes each frequency as a straight line in the strain. In our test on seven cubic crystals, a fifth to a third of its rise over the first-order value came from that simplification.", "This first-order formula was chosen here over the full quasi-harmonic one because it matched measured expansions better, and this crystal may have been among those compared."]}, "caution": "Some of these results are doubtful; see the notes after them.", "values": {"mean_linear_thermal_expansion_at_300_K_by_PBEsol_in_10⁻⁶/K": 10.7, "mean_linear_thermal_expansion_from_300_to_1000_K_by_PBEsol_in_10⁻⁶/K": 11.1, "mean_Grüneisen_parameter_at_300_K_by_PBEsol": 1.54, "thermal_pressure_coefficient_at_300_K_by_PBEsol_in_MPa/K": 1.95, "Reuss_bulk_modulus_at_300_K_by_PBEsol_in_GPa": "59.0 (and 61.4 at 0 K without vibrations)", "heat_capacity_at_constant_pressure_at_300_K_by_PBEsol_in_J/(K·mol_of_atoms)": 25.2, "volume_at_300_K_with_vibrations_by_PBEsol_in_Å³_per_atom": "32.95 (and 32.62 without them)", "mean_linear_thermal_expansion_at_300_K_in_the_full_quasi-harmonic_approximation_by_PBEsol_in_10⁻⁶/K": 11.3, "share_of_the_positive_part_of_the_expansion_at_300_K_that_modes_with_a_negative_Grüneisen_parameter_cancel_by_PBEsol_in_%": 4}, "structure": {"cell": {"a": 6.462}, "sites": [["La", "4a", 0, 0, 0], ["Te", "4b", 0.5, 0.5, 0.5]], "relaxed_in": "r²SCAN+rVV10", "starting_structure": "a measured one from the Crystallography Open Database"}, "notes_on_the_results": {"notes": ["Thermal expansion, quasi-harmonic to first order, in the DFT code with PBEsol, after relaxing the crystal again in that method, to 32.62 Å³ per atom. The phonons are frozen waves at 12 special wavevectors, in supercells of up to 12 atoms, with the crystal pulled and pushed by up to 0.8%. The wavevectors were chosen by the learned potential PET-OMat, which gives 12.6 × 10⁻⁶/K for the mean coefficient, on a structure that the potential relaxed and DFT didn't. In our tests such a set typically missed a denser one's mean coefficient by 1%, and one time in ten by 4%.", "At 300 K the mean linear coefficient is 10.7 × 10⁻⁶/K. The mean coefficient is 8.6 at 100 K, 10.3 at 200 K, 10.9 at 400 K, 11.0 at 500 K, 11.2 at 700 K, 11.4 at 1000 K and 11.6 at 1300 K, and averages 11.1 from 300 to 1000 K. The modes and the stiffness are kept as at 0 K, so a real crystal's coefficient usually rises further when hot.", "At 300 K the coefficient is the mean Grüneisen parameter, 1.54, times the heat capacity, 1.26 J/(K cm³), over three times the bulk modulus, 60.8 GPa by Reuss's bound, all at the volume that zero-point motion gives at 0 K. The first two multiply to the thermal pressure coefficient, by which the pressure rises at fixed volume: 1.95 MPa/K. The full quasi-harmonic approximation, which lets the crystal soften as it swells, gives 11.3 × 10⁻⁶/K, which is no surer. Here the full approximation takes each frequency as a straight line in the strain. In our test on seven cubic crystals, a fifth to a third of its rise over the first-order value came from that simplification.", "The lowest third of the modes, at 55 cm⁻¹ on average and with 58% of their kinetic energy on La, have a Grüneisen parameter of 0.76, and add 1.7 × 10⁻⁶/K to the mean coefficient. For the middle third (107 cm⁻¹, 50% on Te) those are 1.91 and 4.3, and for the highest (143 cm⁻¹, 58% on Te) 1.99 and 4.4. In our test, a finer set of wavevectors typically moved such a parameter by under 0.1, but by up to 0.4, and a frequency by up to 6%. The electrons add 0.2 × 10⁻⁶/K to the mean coefficient. Modes with a negative Grüneisen parameter cancel 4% of what the rest adds.", "Zero-point motion changes the static crystal's volume by +0.27%, and warming to 300 K by a further +0.74%, which makes 32.95 Å³ per atom. That takes the bulk modulus from the static crystal's 61.4 GPa to 59.0. The heat capacity at 300 K is 24.9 J/(K·mol of atoms) at constant volume, and 25.2 at constant pressure. Of each, 0.5 is the electrons'.", "The calculated modes' frequencies follow, in cm⁻¹ at the volume of 0 K, with each one's Grüneisen parameter under an even pressure in brackets. At q = (1/6, 1/6, 1/6), which stands for 3.7% of the zone: 2 × 41 (1.94), 48 (1.57), 150 (1.85), 2 × 150 (1.83). At L, which stands for 1.9% of the zone: 87 (2.84), 2 × 99 (2.10), 2 × 117 (1.64), 123 (1.47). At q = (1/3, 0, 0), which stands for 3.7% of the zone: 2 × 20 (−1.37), 75 (2.30), 136 (1.71), 2 × 153 (1.90). At q = (1/2, 1/6, 1/6), which stands for 11.1% of the zone: 49 (1.05), 51 (1.06), 95 (2.41), 121 (1.57), 146 (1.95), 147 (1.93). At q = (2/3, 1/3, 1/3), which stands for 14.8% of the zone: 75 (1.99), 81 (1.67), 82 (1.67), 130 (2.00), 132 (1.91), 132 (1.84). At q = (1/2, 1/2, 1/6), which stands for 11.1% of the zone: 54 (0.73), 93 (2.47), 96 (2.22), 118 (1.62), 121 (1.53), 143 (2.03). At q = (1/3, 1/3, 0), which stands for 7.4% of the zone: 28 (−1.17), 73 (2.20), 81 (1.97), 134 (1.77), 136 (1.75), 151 (1.95). At q = (5/6, 1/6, 1/6), which stands for 11.1% of the zone: 53 (0.59), 57 (0.83), 59 (0.85), 142 (2.19), 144 (2.04), 144 (2.05). At X, which stands for 1.9% of the zone: 44 (−0.74), 2 × 45 (−0.19), 145 (2.27), 2 × 148 (2.09). At q = (2/3, 1/3, 0), which stands for 14.8% of the zone: 41 (−0.59), 75 (1.81), 81 (1.80), 131 (1.98), 133 (1.87), 148 (2.07). At q = (5/6, 1/2, 1/6), which stands for 11.1% of the zone: 56 (0.69), 58 (0.63), 94 (2.35), 120 (1.58), 142 (2.11), 143 (2.14). At q = (1, 1/3, 0), which stands for 7.4% of the zone: 45 (−0.70), 46 (−0.36), 80 (1.81), 132 (1.90), 145 (2.23), 147 (2.13). Here q is in the reciprocal axes of the conventional cell.", "In DFT the crystal is stable at the wavevectors that were calculated, near the volume that zero-point motion gives it. The electrons are smeared by 0.25 eV, which can hide an instability that comes from states near the Fermi level. The crystal is stable throughout the zone in the learned potential PET-OMat, on a structure that the potential relaxed and DFT didn't. But in the learned potential PET-MAD, which relaxes the structure in place of DFT, the crystal has an imaginary mode of 69i cm⁻¹ at rest or under a slight strain. None of the distortions that DFT tried, frozen in with nothing relaxed, lowers its energy noticeably. If it has a very soft mode after all, DFT's wavevectors miss what that adds. Left out are defects, melting and other changes of phase, and any anharmonicity beyond the modes' shift with strain."], "on_the_method": {"caveats": ["The crystal is stable throughout the zone in the learned potential PET-OMat, on a structure that the potential relaxed and DFT didn't. But in the learned potential PET-MAD, which relaxes the structure in place of DFT, the crystal has an imaginary mode of 69i cm⁻¹ at rest or under a slight strain.", "The wavevectors were chosen by the learned potential PET-OMat, which gives 12.6 × 10⁻⁶/K for the mean coefficient, on a structure that the potential relaxed and DFT didn't. In our tests such a set typically missed a denser one's mean coefficient by 1%, and one time in ten by 4%.", "For the middle third (107 cm⁻¹, 50% on Te) those are 1.91 and 4.3, and for the highest (143 cm⁻¹, 58% on Te) 1.99 and 4.4. In our test, a finer set of wavevectors typically moved such a parameter by under 0.1, but by up to 0.4, and a frequency by up to 6%."]}}, "run_times": {"this_calculation": ["PBEsol single point, 53 runs: from 2 s (2 atoms, 5×5×5 k-mesh) to 80 s (12 atoms, 100 k-points) on 4 vCPUs, summing to 31 min.", "PBEsol relaxation, 2 runs (2 atoms): 3 s (11×11×11 k-mesh, 4 steps) and 4 s (15×15×15 k-mesh, 3 steps) on 4 vCPUs (Intel Xeon).", "The learned potential PET-MAD, relaxation, and quasi-harmonic phonons in supercells (2-atom unit cell): 21 s on 4 vCPUs (AMD EPYC).", "The learned potential PET-OMat, relaxation, and quasi-harmonic phonons in supercells (2-atom unit cell): 18 s on 4 vCPUs (AMD EPYC).", "The learned potential PET-MAD, search for soft phonons and shears in small supercells, with nothing relaxed (2-atom unit cell, 11 irreducible q-points): 14 s on 4 vCPUs (AMD EPYC).", "The learned potential PET-OMat, search for soft phonons and shears in small supercells, with nothing relaxed (2-atom unit cell, 11 irreducible q-points): 11 s on 4 vCPUs (AMD EPYC).", "Together these used 2.2 vCPU-hours."]}}